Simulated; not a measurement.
{"formula": "Ba3Mg2P4", "space_group": "C2/m", "property": "optical response and colour of a metal", "method": {"name": "r²SCAN+rVV10", "program": "dft", "known_error": "In our tests on 21 metals, its reflectance near 633 nm missed the measured one by 4 percentage points in the median, but by 19 to 28 in copper, TiN and AuAl₂, and in an earlier test by 38 in VN."}, "notes": ["The spectrum is that of independent particles, without local fields or spin–orbit coupling. The free electrons' damping isn't calculated, but taken as 0.1 eV. The transitions between bands are smeared by 0.1 eV, and their lifetimes, which would smooth peaks and dips, are left out.", "A reflectance is a flat surface's at normal incidence, and the colour is that of its mirror reflection in daylight. They and ε are means over polarisations. The film is free-standing and has that mean ε, and the sunlight is AM1.5G. The sphere is far smaller than the wavelength, and a value for a range is a mean over photon energy."], "caution": "Some of these results are doubtful; see the notes after them.", "structure": {"cell": {"a": 16.784, "b": 4.464, "c": 7.071, "beta": 112.52}, "sites": [["Ba", "2a", 0, 0, 0], ["Ba", "4i", 0.1402, 0, 0.562], ["Mg", "4i", 0.3243, 0, 0.0272], ["P", "4i", 0.2063, 0, 0.175], ["P", "4i", 0.4862, 0, 0.3309]], "relaxed_in": "r²SCAN+rVV10", "starting_structure": "a calculated one from the Open Quantum Materials Database"}, "values": {"unscreened_plasma_energy_of_free_electrons_eV": null, "polarisation_of_plasmon_and_onset": "none, as they are those of the mean ε", "lowest_plasmon_eV": null, "interband_onset_eV": 1.68, "reflectance_percent": {"450 nm": 35, "550 nm": 33, "633 nm": 31, "650 nm": 31}, "permittivity_at_633_nm": {"ε1": 12, "ε2": 2.2}, "interband_ε2": {"0.5 eV": 0.26, "0.75 eV": 0.4, "1 eV": 0.39, "1.25 eV": 0.44, "1.5 eV": 0.84, "2 eV": 2.5, "3 eV": 8.5, "5 eV": 7.8}, "colour_CIELAB": {"L*": 64, "a*": -1, "b*": -3, "C*": 3}, "sunlight_absorbed_by_an_opaque_piece_percent": 70, "daylight_through_a_10_nm_film_percent": 53, "width_of_hyperbolic_range_eV": 0.0, "absorption_of_a_small_sphere_in_water_um2_per_um3": {"400 to 700 nm": 5.5, "700 to 1350 nm": 0.55}, "mean_interband_ε2_from_800_to_2500_nm": 0.46}, "ground_state": {"method": "r²SCAN+rVV10", "program": "dft", "energy_above_hull_meV_per_atom": 7, "magnetic_order": "none"}, "notes_on_the_results": {"notes": ["In this method it is a semimetal, whose few free carriers depend on how the Fermi level is smeared. Their plasma energy comes out about 0.3 eV (0.4 along c, 0.3 along b and 0.1 perpendicular to the bc plane), which is too rough to count as a value, and the plasmon gets none either.", "Up to 8 eV, the mean ε₂ of the transitions between bands has a local peak of 12 at 4.1 eV. It first reaches 1 at 1.68 eV.", "At 633 nm, depending on the polarisation, the reflectance runs from 28 to 33%, a contrast of 5 points.", "The absorption of a small sphere of it in water has no strong, clear peak between 0.5 and 5 eV, but rises to 52 μm² per μm³ by 5 eV. The sphere's plasmon needs ε₁ near −3.5 and a small ε₂.", "From 4.43 eV to 6.08 eV, ε₁ is negative for one polarisation and positive for another. But to count as hyperbolic it has to be larger in size than ε₂ in both, and no such range is 0.05 eV wide. Within that stretch it comes nearest at 4.96 eV, where ε is −1.9 + 9.0i at 49° from c and 2.0 + 7.7i at 26° from a.", "The remaining notes are on the crystal's structure and ground state.", "The ground state's bands, in r²SCAN+rVV10, touch or overlap only slightly, and that functional can close a real gap."]}, "run_times": {"this_property": ["r²SCAN+rVV10 single point with independent-particle optics (9 atoms, 240 k-points, 60-point k-mesh for the optics, 118 bands, k·p interpolation between the k-points): 20 s on 16 vCPUs (AMD EPYC)."]}}